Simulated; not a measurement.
{"formula": "C12H14BiBr5N2", "space_group": "P2_1/c", "property": "relaxed structure and formation energy", "method": {"name": "r²SCAN+rVV10", "program": "our DFT code", "known_error": "On molecular and organic crystals with hydrogen in our tests, none with a Hubbard U, it put 14 formation energies 0.1 eV per atom below their measured enthalpies, and made volumes 5% too small, on average. Its competing phases and elements may have used any of our builds. Put on one zero, their energies agreed within 0.13 meV per atom in nine of ten, but about one magnetic run in fifty ended in another state."}, "notes": ["The values with spin–orbit coupling rest on a further run, with no atom moved. All the others leave it out. In our tests on six compounds, our DFT code and VASP differed by 0.01 eV per atom on average in the coupling's effect on the formation energy.", "The hull is built from a list of measured and predicted phases of these elements, in the same method. Most of those were relaxed by a learned potential and then loosely by DFT, which in a few left the potential's cell as it was.", "Without spin–orbit coupling, which lowers free atoms of Tl, Pb, Bi and Po, the cohesive energy is too high.", "The formation energy leaves out zero-point energy, which matters with so much hydrogen.", "An organic compound can lie far above the hull and still keep, since its bonds change only over high barriers.", "The groups are judged by their atoms' distances, and leave out bonds to metals.", "A label such as H1 counts that element's sites, in the structure's order.", "Our list of phases has no other structure of this formula, so none was compared.", "Without spin–orbit coupling, the gap in r²SCAN+rVV10 of a compound of Pb, Bi or Po can be far wider than the real one, as it is in PbTe and Bi₂Te₃.", "With spin–orbit coupling a gap in r²SCAN+rVV10 is usually too narrow, so it needn't be nearer the real one than the gap without."], "values": {"formation_energy_eV_per_atom": -0.201, "energy_above_hull_meV_per_atom": 163, "cohesive_energy_eV_per_atom": 4.46, "band_gap_eV": 1.68, "gap_is_direct": true, "least_direct_gap_eV": 1.68, "density_g_per_cm3": 2.81, "volume_Å3_per_atom": 13.83, "magnetic_order": "none", "formation_energy_with_spin_orbit_eV_per_atom": -0.19, "band_gap_with_spin_orbit_eV": 1.51, "least_direct_gap_with_spin_orbit_eV": 1.51, "covalent_groups_of_non_metals_per_formula_unit": {"C12H14N2": 1}, "dimensions_of_bonding": 1, "is_polar": false, "nearest_neighbours_Å": {"H–C": 1.08, "N–C": 1.34, "C–C": 1.37, "H–Br": 2.59, "Bi–Br": 2.83}, "neighbours": {"N": "3 C (1 at 1.34, 1 at 1.35 and 1 at 1.47 Å)", "H1, H2, H3, H4, H5, H6 and H7": "1 C at 1.08 to 1.09 Å", "Bi": "6 Br (2 at 2.83, 2 at 2.86 and 2 at 2.90 Å) [BiBr₆ octahedron]", "C1 and C4": "1 H at 1.08 to 1.09 Å, 1 N at 1.34 to 1.35 Å and 1 C at 1.37 to 1.38 Å (N–C–C 121°)", "C2 and C3": "1 H at 1.08 Å and 2 C at 1.37 to 1.40 Å (C–C–C 120°)", "C5": "3 H at 1.09 Å and 1 N at 1.47 Å", "C6": "3 C (2 at 1.40 and 1 at 1.47 Å)", "Br1": "2 H at 2.86 Å (bonded to other atoms) and 2 Bi at 2.90 Å (Bi–Br–Bi 180°)", "Br2": "2 H at 2.64 and 2.68 Å (bonded to other atoms) and 1 Bi at 2.86 Å", "Br3": "1 H at 2.59 Å (bonded to another atom) and 1 Bi at 2.83 Å"}, "lowest_mixture_of_other_formulas": [{"formula": "NH4Br", "space_group": "P-43m", "share_of_atoms": 0.353, "formation_energy_eV_per_atom": -0.6, "structure_is_from": "the Materials Project"}, {"formula": "C", "share_of_atoms": 0.309}, {"formula": "CH4", "space_group": "I-43m", "share_of_atoms": 0.221, "formation_energy_eV_per_atom": -0.258, "structure_is_from": "the Materials Project"}, {"formula": "BiBr3", "space_group": "C2/m", "share_of_atoms": 0.118, "formation_energy_eV_per_atom": -0.814, "structure_is_from": "the Materials Project"}], "energy_above_that_mixture_meV_per_atom": 163}, "measured": ["Measured at an unlisted temperature: a = 5.851 Å, b = 16.252 Å, c = 10.372 Å and β = 100.77° (Bi et al., Chemistry of Materials, 2009; COD 4001050). The relaxed volume is 2.9% smaller. In the measured cell, the relaxed fractional coordinates put the farthest atom 0.56 Å from its measured place.", "Measured: volume 14.25 Å³/atom (293 K, diffraction)."], "structure": {"cell": {"a": 5.808, "b": 16.461, "c": 10.054, "beta": 101.89}, "sites": [["N", "4e", 0.4775, 0.2053, 0.4075], ["H", "4e", 0.2242, 0.2219, 0.5223], ["H", "4e", 0.2269, 0.0783, 0.5913], ["H", "4e", 0.2525, 0.5358, 0.1541], ["H", "4e", 0.2763, 0.6804, 0.2099], ["H", "4e", 0.2946, 0.1962, 0.805], ["H", "4e", 0.3917, 0.6933, 0.6791], ["H", "4e", 0.4811, 0.1723, 0.9632], ["Bi", "2a", 0, 0, 0], ["C", "4e", 0.3364, 0.1772, 0.4879], ["C", "4e", 0.3412, 0.0969, 0.5243], ["C", "4e", 0.371, 0.5732, 0.1102], ["C", "4e", 0.3814, 0.6545, 0.1432], ["C", "4e", 0.4651, 0.2083, 0.8711], ["C", "4e", 0.4926, 0.0427, 0.4779], ["Br", "2b", 0.5, 0, 0], ["Br", "4e", 0.0343, 0.1551, 0.1305], ["Br", "4e", 0.079, 0.5813, 0.7539]], "relaxed_in": "r²SCAN+rVV10", "before_relaxation": {"source": "a measured one from the Crystallography Open Database", "space_group": "P2_1/c", "cell": {"a": 5.851, "b": 16.252, "c": 10.372, "beta": 100.77}, "sites": [["N", "4e", 0.4825, 0.2019, 0.3853], ["H", "4e", 0.2403, 0.2163, 0.49], ["H", "4e", 0.2484, 0.0865, 0.5685], ["H", "4e", 0.2728, 0.5304, 0.143], ["H", "4e", 0.287, 0.6638, 0.2147], ["H", "4e", 0.3256, 0.2017, 0.7828], ["H", "4e", 0.4048, 0.7033, 0.7115], ["H", "4e", 0.4953, 0.1752, 0.9115], ["Bi", "2a", 0, 0, 0], ["C", "4e", 0.343, 0.1784, 0.4652], ["C", "4e", 0.346, 0.101, 0.5112], ["C", "4e", 0.371, 0.5677, 0.1126], ["C", "4e", 0.38, 0.6476, 0.1556], ["C", "4e", 0.474, 0.212, 0.8379], ["C", "4e", 0.4948, 0.0422, 0.4744], ["Br", "2b", 0.5, 0, 0], ["Br", "4e", 0.0213, 0.1609, 0.1108], ["Br", "4e", 0.0658, 0.5728, 0.7517]]}}, "notes_on_the_results": {"notes": ["DFT reaches this structure both by itself and after a learned potential has taken the relaxation's first steps. No distortion of lower symmetry was looked for, except any that an order of spins or orbitals brings, so the crystal may be unstable against one.", "Through its 6 Br, Bi shares corners with 2 Bi (Bi–Br–Bi 180°). That count leaves out N and C.", "The strongest bonds, judged by their lengths, form chains and separate C₁₂H₁₄N₂ groups, and the shortest contact between those is H–Br at 2.59 Å. Between atoms other than H it is C–Br at 3.33 Å.", "The formation energy is relative to N₂ molecules, H₂ molecules, rhombohedral Bi, graphite and solid Br₂.", "No moments survive from a start with parallel spins.", "The band gap is direct, at the zone-boundary point k = (0.5, 0, 0). Here k is in the reciprocal axes of the conventional cell."]}, "run_times": {"relaxation_and_ground_state": ["The learned potential PET-MAD, first guess at the structure, which DFT may not use (68 atoms): 41 s on 4 vCPUs (AMD EPYC).", "Our DFT code, r²SCAN+rVV10 single point, 3 runs (68 atoms): from 8 s (8 k-points) to 19 s (12 k-points, spin-polarised) on 16 vCPUs (AMD EPYC), summing to 42 s.", "Our DFT code, r²SCAN+rVV10 relaxation, 4 runs (68 atoms): from 16 s (12 k-points, 2 steps) to 48 s (12 k-points, 13 steps) on 16 vCPUs (AMD EPYC), summing to 2.1 min.", "Our DFT code, r²SCAN+rVV10 single point with band energies, 2 runs (68 atoms, 12 k-points): 17 s (bands at 15 k-points) and 23 s (bands at 35 k-points) on 16 vCPUs (AMD EPYC).", "Our DFT code, r²SCAN+rVV10+SOC single point with band energies, 2 runs (68 atoms, 8 k-points): 27 s (bands at 10 k-points) and 37 s (with a search for the band edges over many further k-points) on 16 vCPUs (AMD EPYC).", "Together these used 76 vCPU-minutes."]}}